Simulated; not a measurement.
{"formula": "RhBO3", "space_group": "R-3c", "property": "surface energy and band edges", "of": {"face": "(1 0 -1 4)", "termination": "O, with RhBO at 0.79 Å beneath it as cut"}, "method": {"name": "r²SCAN on a slab, with HSE06 for the band edges that are marked so", "program": "dft", "known_error": "In our tests on ten faces, ionisation energies were on average 0.4 eV off in HSE06 and 0.8 in r²SCAN, and up to 1.1 and 1.7 too low (MgO), and seven faces' affinities 0.3 and 0.4 eV off on average, and up to 0.9 and 1.2; the surface energy is untested."}, "notes": ["The band edges are the crystal's own, and leave out the face's states in the gap.", "The cut breaks 11.9 Rh–O (2.04 Å) bonds per nm², for the two new faces together.", "The slab is bare and stoichiometric. A learned potential (PET-OMat) chose its cut and starting positions, from which r²SCAN relaxed it, with its middle held. A reconstruction may have been missed.", "The remaining notes are on the crystal's structure and ground state.", "In our tests on compounds of Rh, Ir, Pd, Pt or Au with oxygen or a halogen, the gap in r²SCAN was typically 30 to 50% narrower than HSE06's, which may itself be too wide."], "structure": {"cell": {"a": 4.651, "c": 14.433}, "sites": [["Rh", "6b", 0, 0, 0], ["B", "6a", 0, 0, 0.25], ["O", "18e", 0.295, 0, 0.25]], "relaxed_in": "r²SCAN", "starting_structure": "a calculated one from the Materials Cloud three-dimensional crystals database, as copied in the data set Massive Atomic Diversity", "slab": {"atoms": 60, "thickness_A": 16.1, "surface_cell": {"a": 4.65, "b": 7.21, "gamma": 90.0}}}, "values": {"surface_energy_J_per_m2": 1.41, "ionisation_energy_eV": 6.61, "electron_affinity_eV": 5.03, "ionisation_energy_hse06_eV": 7.57, "electron_affinity_hse06_eV": 4.43, "gap_at_face_eV": 0.9, "filled_surface_states_above_valence_top_eV": 0.28, "empty_surface_states_below_conduction_bottom_eV": 0.41, "tensile_surface_stress_averaged_over_directions_N_per_m": 1.2, "outer_atoms_move_out_from_slab_middle_A": {"O": -0.03}}, "ground_state": {"method": "r²SCAN", "program": "dft", "energy_above_hull_meV_per_atom": 0, "magnetic_order": "none"}, "run_times": {"this_property": ["The learned potential PET-OMat, first guess at the structure, which DFT may not use (10 atoms): 10 s on 4 vCPUs (AMD EPYC).", "The learned potential PET-OMat, screening and relaxations of candidate slabs, 3 runs (at most 128 atoms): from 73 s (1 face) to 11 min (13 faces) on 16 vCPUs, summing to 14 min.", "r²SCAN relaxation in a fixed cell (40 atoms, 12 k-points, cell with vacuum, 6 steps): 39 s on 4 vCPUs (Intel Xeon 6975P-C).", "r²SCAN single point, 2 runs: 13 s (10 atoms, 364 k-points) and 71 s (40 atoms, 28 k-points, cell with vacuum) on 4 vCPUs (Intel Xeon Platinum 8488C).", "r²SCAN relaxation in a fixed cell, 6 runs (cell with vacuum): from 23 s (60 atoms, 20 k-points, 4 steps) to 3.9 min (100 atoms, 35 k-points, 6 steps) on 16 vCPUs (AMD EPYC), summing to 8.4 min.", "r²SCAN single point, 14 runs: from 9 s (20 atoms, 196 k-points) to 5.5 min (100 atoms, 70 k-points, cell with vacuum) on 16 vCPUs (AMD EPYC), summing to 20 min.", "r²SCAN single point, 3 runs: from 10 s (10 atoms, 140 k-points) to 23 s (40 atoms, 12 k-points, cell with vacuum) on 4 vCPUs (AMD EPYC), summing to 51 s.", "r²SCAN single point with band energies, 3 runs (cell with vacuum): from 36 s (60 atoms, 28 k-points, bands at 22 k-points) to 6.1 min (100 atoms, 70 k-points, bands at 29 k-points) on 16 vCPUs (AMD EPYC), summing to 8.4 min.", "r²SCAN single point with band energies, 2 runs (10 atoms, bands at 1 k-point): 4 s (100 k-points) and 6 s (108 k-points) on 4 vCPUs (AMD EPYC).", "HSE06 single point with band energies (10 atoms, 100 k-points, bands at 2 k-points): 13 s on 16 vCPUs (AMD EPYC).", "HSE06 single point, 3 runs (cell with vacuum): from 55 s (40 atoms, 12 k-points) to 2.8 min (60 atoms, 12 k-points) on 16 vCPUs (AMD EPYC), summing to 5.3 min.", "Together these used 15 vCPU-hours.", "These runs were for 4 cuts of its faces together."]}}